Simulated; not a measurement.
{"formula": "ErNiC2", "space_group": "Amm2", "property": "optical response and colour of a metal", "method": {"name": "r²SCAN", "program": "our DFT code", "known_error": "In our tests on 21 metals, its reflectance near 633 nm missed the measured one by 4 percentage points in the median, but by 19 to 28 in copper, TiN and AuAl₂, and in an earlier test by 38 in VN."}, "notes": ["The spectrum is that of independent particles, without local fields or spin–orbit coupling. The free electrons' damping isn't calculated, but taken as 0.1 eV. The transitions between bands are smeared by 0.1 eV, and their lifetimes, which would smooth peaks and dips, are left out.", "A reflectance is a flat surface's at normal incidence, and the colour is that of its mirror reflection in daylight. They and ε are means over polarisations. The film is free-standing and has that mean ε, and the sunlight is AM1.5G. The sphere is far smaller than the wavelength, and a value for a range is a mean over photon energy. The dip is the lowest clear local minimum from 390 to 750 nm, and its place is only rough.", "The 4f electrons of Er are held in the core, so every transition from or to them is missing.", "The lowest plasmon is taken as the first energy at which ε₁ rises through zero with an ε₂ under 2, or under 5 if that zero is sharp. The strongest peak of energy loss can lie far higher. Over 8 eV ε₁ often grazes zero, so the plasmon can be many eV wide, and another zero could have counted. Its energy hasn't been tested against measurement.", "The remaining notes are on the crystal's structure and ground state.", "Er is calculated as trivalent, with its 4f electrons held in the core, so their moment and levels are left out. Its PAW file is pslibrary's, regenerated with an added f projector that was set by agreement with VASP."], "structure": {"cell": {"a": 3.528, "b": 4.468, "c": 5.947}, "sites": [["Er", "2a", 0, 0, 0], ["Ni", "2b", 0.5, 0, 0.3907], ["C", "4e", 0.5, 0.1532, 0.7002]], "relaxed_in": "r²SCAN", "starting_structure": "a calculated one from the Materials Project"}, "values": {"unscreened_plasma_energy_of_free_electrons_eV": 3.3, "least_unscreened_plasma_energy_over_polarisations_eV": 1.91, "polarisation_of_plasmon_and_onset": "along a", "lowest_plasmon_eV": 16.89, "interband_onset_eV": 0.45, "reflectance_percent": {"450 nm": 32, "550 nm": 40, "633 nm": 44, "650 nm": 45}, "permittivity_at_633_nm": {"ε1": 8.5, "ε2": 16}, "dip_in_reflectance": {"wavelength_nm": 420, "reflectance_percent": 32}, "interband_ε2": {"0.5 eV": 3.5, "0.75 eV": 5.4, "1 eV": 5.5, "1.25 eV": 6.5, "1.5 eV": 9.1, "2 eV": 16, "3 eV": 8.3, "5 eV": 5.5}, "colour_CIELAB": {"L*": 70, "a*": 2, "b*": 10, "C*": 10}, "sunlight_absorbed_by_an_opaque_piece_percent": 57, "daylight_through_a_10_nm_film_percent": 32, "width_of_hyperbolic_range_eV": 0.74, "absorption_of_a_small_sphere_in_water_um2_per_um3": {"400 to 700 nm": 16, "700 to 1350 nm": 7.4}, "mean_interband_ε2_from_800_to_2500_nm": 6.2}, "ground_state": {"method": "r²SCAN", "program": "our DFT code", "energy_above_hull_meV_per_atom": 0, "magnetic_order_without_4f_moments": "none"}, "notes_on_the_results": {"notes": ["The free electrons' plasma energy is 3.30 eV (4.8 along a, 2.5 along b and 1.9 along c). The plasmon is given for light polarised along a, where the crystal conducts best. That polarisation's ε₁ first rises through zero at 1.40 eV, but with an ε₂ of 5.5 that is too damped to count as a plasmon. The lowest zero that is sharp, or has little loss, is the plasmon at 16.89 eV.", "Up to 8 eV, the mean ε₂ of the transitions between bands has local peaks of 16 at 2.0 eV, 11 at 3.4 eV and 6.6 at 5.6 eV. For light polarised along a, the ε₂ of the transitions between bands first reaches 1 at 0.45 eV. A clear window, in which it stays under 1 just above the plasmon, is looked for only where the plasmon lies under 5 eV.", "At 633 nm, by axis, ε is 0.10 + 6.4i along a, 8.8 + 20i along b and 17 + 21i along c. Depending on the polarisation, it reflects 34% along a, 49% along b and 50% along c, a contrast of 15 points by the unrounded values.", "Between 0.5 and 5 eV, a small sphere of it in water absorbs with its most prominent peak at 1.25 eV, where its cross-section for each volume is 11 μm² per μm³ and ε is −3.3 + 4.7i for the polarisation that absorbs most. By 5 eV that cross-section has risen further, to 50. The sphere's plasmon needs ε₁ near −3.5 and a small ε₂.", "From 0.46 eV to 1.20 eV the crystal is hyperbolic: ε₁ is negative for one polarisation and positive for another, and in both larger in size than ε₂. The loss matters least at 0.96 eV, where ε is −14 + 5.7i along a, 15 + 7.9i along b and 14 + 6.1i along c. Its lower end is set by the positive ε₁, and just beyond it ε is 6.8 + 7.0i along c. Its upper end is set by the negative ε₁, and just beyond it ε is −4.4 + 4.7i along a."]}, "run_times": {"this_property": ["Our DFT code, r²SCAN single point with independent-particle optics (4 atoms, 1,200 k-points, 26 empty bands): 5.5 min on 4 vCPUs (AMD EPYC)."]}}